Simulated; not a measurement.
{"formula": "Co4Ni5", "space_group": "I4/m", "property": "magnetocrystalline anisotropy and orbital moments", "method": {"name": "r²SCAN with spin–orbit coupling, in the projected form, by second variation, summed by tetrahedra, without the spins' canting", "program": "dft", "known_error": "On 20 ferromagnetic metals in our tests, given their measured structures and orders, it had the measured easy direction for 16 and the anisotropy constant within a factor of two for 10, but another order can reverse its sign. r²SCAN has no unique form for spins that can tilt. On 60 random magnets with small cells, in the DFT code but with smearing, older PAW data and coarser k-meshes, the spin–orbit part in its multicollinear form, which we trust less, differed from the projected form's by a median of 21%, and had the other sign for 6."}, "notes": ["The anisotropy is for 0 K, and includes the dipolar energy. We haven't tested the orbital moments against measurements.", "An element's sites are numbered as they come in the structure.", "The remaining notes are on the crystal's structure and ground state.", "r²SCAN puts the magnetic metals Cr, Fe and Co too low in energy beside many of their compounds, so one that has been made can seem unstable, most of all where that element is among its competing phases.", "r²SCAN can give a metal moments that are too large, or that the real one lacks, and can choose the wrong order."], "caution": "Some of these results are doubtful; see the notes after them.", "values": {"anisotropy_constant_MJ_per_m3": -0.076, "anisotropy_energy_meV_per_magnetic_atom": -0.0051, "easy_plane_at_right_angles_to": "c", "direction_is_clear_of_the_k_point_error": false, "spin_magnetisation_T": 1.31, "orbital_moments_μB": {"spins along c": {"Co": 0.076, "Ni1": 0.055, "Ni2": 0.047}, "spins along a": {"Co": 0.075, "Ni1": 0.049, "Ni2": 0.049}}}, "structure": {"cell": {"a": 8.692, "c": 2.55}, "sites": [["Co", "8h", 0.0311, 0.3372, 0], ["Ni", "2a", 0, 0, 0], ["Ni", "8h", 0.3187, 0.3488, 0]], "relaxed_in": "r²SCAN", "starting_structure": "a calculated one from the Alexandria database"}, "ground_state": {"method": "r²SCAN", "program": "dft", "energy_above_hull_meV_per_atom": 76, "magnetic_order": "ferromagnetic"}, "notes_on_the_results": {"notes": ["Spin–orbit coupling is added to the collinear state by second variation. In r²SCAN the spin moments within atomic spheres are Co 1.99, Ni1 0.74, Ni2 0.74 μB. The magnetic atoms are taken to be those of Co, Ni1 and Ni2.", "The spins come out lying in the plane at right angles to c. Along c they cost 0.0051 meV per magnetic atom more, so K = −0.076 MJ/m³, to within about 0.044 from the k-points and how they are summed. K is too near its error, so which direction is easier isn't settled.", "In meV per magnetic atom, the energy along a less that along c is made of −0.0063 from spin–orbit coupling in second variation with smearing, −0.0038 from removing the smearing and +0.0050 from the dipolar fields between the atoms (without a sample's shape). Half the change in each element's spin–orbit energy is Co −0.0281, Ni +0.0220. That splits what two elements cause together equally between them, and would add up to the first part if second order were exact. The shares leave out what removing the smearing adds, so they are at best a rough guide to which element causes the anisotropy.", "Orbital moments are means over a site's atoms, projected on orthogonalised (Löwdin) atomic orbitals, in second variation, and positive where parallel to the atom's spin.", "The anisotropy field 2|K|/M would be 0.147 T, but no field, magnetic hardness or energy product is given as a value, since K's sign isn't settled.", "The elements' parts nearly cancel, so second variation may be far off a self-consistent result.", "The dipolar part is summed over the spin density of the run without spin–orbit coupling. It leaves out each atom's field on itself, taking an atom to be all the points that lie nearest to it. With touching spheres as the atoms, it would be +0.0047 meV per magnetic atom, in place of +0.0050.", "In its projected form, r²SCAN sees the spin density only along the direction that is being tested, so a tilt of the spins away from that direction has no exchange field. Symmetry lets the spins cant when they lie along some of these directions. The projected form leaves out the energy of that canting, which can exceed the whole anisotropy, and reverse its sign.", "The finest k-mesh has 3,000 points. The directions' energies are summed on it by tetrahedra, which have no smearing but converge more slowly with the k-mesh. The density, the spin and orbital moments and the elements' shares have a Gaussian smearing of 0.1 eV. The PAW data and the cutoff, of 561 eV, are the defaults of the DFT code.", "The remaining notes are on the crystal's structure and ground state.", "The search of magnetic orders also led to another form, with space group C2/m and 10.61 Å³ per atom, which is 48 meV per atom lower.", "Another structure of this formula, one from Alexandria in space group I4/mmm, lies 53 meV per atom below the crystal."]}, "run_times": {"this_property": ["r²SCAN single point (9 atoms, 375 k-points, spin-polarised): 20 s on 4 vCPUs (Intel Xeon).", "NumPy and SciPy, dipolar sum over the spin density: 4 s on 4 vCPUs (Intel Xeon).", "r²SCAN single point with force-theorem magnetic anisotropy, continued from the converged state (9 atoms, 375 k-points, 3,000-point k-mesh for the non-self-consistent bands, spin-polarised): 3.2 min on 4 vCPUs (Intel Xeon).", "Together these used 14 vCPU-minutes."]}}